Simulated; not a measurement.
{"formula": "Ti2Ir2PdCuAl2", "space_group": "P-4m2", "property": "optical response and colour of a metal", "method": {"name": "r²SCAN", "program": "dft", "known_error": "In our tests on 21 metals, its reflectance near 633 nm missed the measured one by 4 percentage points in the median, but by 19 to 28 in copper, TiN and AuAl₂, and in an earlier test by 38 in VN."}, "notes": ["The spectrum is that of independent particles, without local fields or spin–orbit coupling. The free electrons' damping isn't calculated, but taken as 0.1 eV. The transitions between bands are smeared by 0.1 eV, and their lifetimes, which would smooth peaks and dips, are left out.", "A reflectance is a flat surface's at normal incidence, and the colour is that of its mirror reflection in daylight. They and ε are means over polarisations. The film is free-standing and has that mean ε, and the sunlight is AM1.5G. The sphere is far smaller than the wavelength, and a value for a range is a mean over photon energy. The dip is the lowest clear local minimum from 390 to 750 nm, and its place is only rough.", "The lowest plasmon is taken as the first energy at which ε₁ rises through zero with an ε₂ under 2, or under 5 if that zero is sharp. The strongest peak of energy loss can lie far higher. Over 8 eV ε₁ often grazes zero, so the plasmon can be many eV wide, and another zero could have counted. Its energy hasn't been tested against measurement."], "values": {"unscreened_plasma_energy_of_free_electrons_eV": 3.68, "least_unscreened_plasma_energy_over_polarisations_eV": 3.57, "polarisation_of_plasmon_and_onset": "none, as they are those of the mean ε", "lowest_plasmon_eV": 17.92, "interband_onset_eV": null, "reflectance_percent": {"450 nm": 38, "550 nm": 47, "633 nm": 51, "650 nm": 52}, "permittivity_at_633_nm": {"ε1": 4.0, "ε2": 20}, "dip_in_reflectance": {"wavelength_nm": 440, "reflectance_percent": 38}, "interband_ε2": {"0.5 eV": 52, "0.75 eV": 23, "1 eV": 13, "1.25 eV": 15, "1.5 eV": 20, "2 eV": 19, "3 eV": 13, "5 eV": 10}, "colour_CIELAB": {"L*": 74, "a*": 0, "b*": 9, "C*": 9}, "sunlight_absorbed_by_an_opaque_piece_percent": 50, "daylight_through_a_10_nm_film_percent": 27, "width_of_hyperbolic_range_eV": 0.0, "absorption_of_a_small_sphere_in_water_um2_per_um3": {"400 to 700 nm": 12, "700 to 1350 nm": 5.6}, "mean_interband_ε2_from_800_to_2500_nm": 22}, "structure": {"cell": {"a": 4.328, "c": 6.087}, "sites": [["Ti", "2g", 0, 0.5, 0.2552], ["Ir", "1a", 0, 0, 0], ["Ir", "1c", 0.5, 0.5, 0.5], ["Pd", "1b", 0.5, 0.5, 0], ["Cu", "1d", 0, 0, 0.5], ["Al", "2g", 0, 0.5, 0.7454]], "relaxed_in": "r²SCAN", "starting_structure": "a calculated one from the Open Quantum Materials Database"}, "ground_state": {"method": "r²SCAN", "program": "dft", "energy_above_hull_meV_per_atom": 27, "magnetic_order": "none"}, "notes_on_the_results": {"notes": ["The free electrons' plasma energy is 3.68 eV (3.7 across c and 3.6 along c). The mean ε₁ first rises through zero at 1.04 eV, but with an ε₂ of 13 that is too damped to count as a plasmon. The lowest zero that is sharp, or has little loss, is the plasmon at 17.92 eV.", "Up to 8 eV, the mean ε₂ of the transitions between bands has local peaks of 23 at 1.7 eV and 19 at 4.3 eV. It is already over 1 at 0.3 eV, the lowest energy that is looked at, so no onset is given. A clear window, in which it stays under 1 just above the plasmon, is looked for only where the plasmon lies under 5 eV.", "Between 0.5 and 5 eV, a small sphere of it in water absorbs with its most prominent peak at 2.64 eV, where its cross-section for each volume is 15 μm² per μm³ and ε is 5.2 + 12i. By 5 eV that cross-section has risen further, to 52. The sphere's plasmon needs ε₁ near −3.5 and a small ε₂."]}, "run_times": {"this_property": ["r²SCAN single point with independent-particle optics (8 atoms, 490 k-points, 245-point k-mesh for the optics, 113 bands, k·p interpolation between the k-points): 62 s on 4 vCPUs (AMD EPYC)."]}}